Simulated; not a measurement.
{"formula": "Li3TaO4", "space_group": "C2/c", "property": "point defect", "of": {"defect": "interstitial H"}, "method": {"name": "DD-RSH-CAM supercell at one k-point, with the atoms held where r²SCAN left them after a search in PBEsol, and corrected for its size", "program": "VASP 6.6.1, with our DFT code for the band gap and the permittivities, and pydefect 0.10.1 for the correction", "known_error": "Hydrogen's levels were 0.13 eV from measured ones on average in eight semiconductors, though in wide gaps it came out deep where a shallow state is also seen."}, "notes": ["Charges from +1 to −1 were calculated, in a supercell of 128 atoms whose images lie 9.3 Å apart. There, at one mean-value k-point, away from Γ, VASP relaxed eleven defect structures with PBEsol, and then, with r²SCAN, the best at each charge that the defect held. A relaxation stops, often at its first step in the second functional, once it is predicted to gain under 4 meV more in the first or 8 meV in the second, and that gain is counted. One that runs out of steps may have up to 50 meV left. The size correction (after Kumagai and Oba) uses a static permittivity of 14 to 21 by axis.", "Only its likeliest places were calculated, so a lower one may have been missed. Only the nearest neighbours are listed, so longer bonds may be left out.", "The remaining notes are on the crystal's structure and ground state.", "In a wide-gap oxide of Ti, V, Nb, Ta, Mo or W, the gap in r²SCAN is typically 0 to 15% below the measured edge of absorption, by our tests."], "structure": {"cell": {"a": 8.478, "b": 8.494, "c": 9.28, "beta": 117.06}, "sites": [["Li", "8f", 0.0413, 0.1023, 0.1251], ["Li", "8f", 0.1809, 0.3767, 0.3637], ["Li", "8f", 0.1869, 0.1186, 0.8862], ["Ta", "8f", 0.0796, 0.3583, 0.6248], ["O", "8f", 0.0578, 0.3904, 0.1126], ["O", "8f", 0.0606, 0.1372, 0.6179], ["O", "8f", 0.1657, 0.3762, 0.8625], ["O", "8f", 0.1956, 0.1249, 0.3678]], "relaxed_in": "r²SCAN", "starting_structure": "a measured one from the Crystallography Open Database"}, "values": {"host_band_gap_eV": 7.95, "stable_charges": [1, -1], "transition_levels": [{"charges": "+1/-1", "above_valence_band_eV": 5.87, "below_conduction_band_eV": 2.07}]}, "ground_state": {"method": "r²SCAN", "program": "our DFT code", "energy_above_hull_meV_per_atom": 0, "magnetic_order": "none"}, "notes_on_the_results": {"notes": ["VASP then ran DD-RSH-CAM on three of the defect's structures and on the perfect cell, with the atoms held. Those are the states that were stable in r²SCAN or might become so, and the hybrid hasn't tested any other charge. The valence-band top is the perfect cell's highest level, moved by r²SCAN's step from its k-point to the true top, and the gap of 7.9 eV is DD-RSH-CAM's by our DFT code. These values leave out spin–orbit coupling, which narrows the ground state's gap by 0.05 eV. DD-RSH-CAM's share of exact exchange falls from 100% at short range to 28% at long range, which is the inverse of the crystal's electronic permittivity, and is half way between at 0.3 Å. Where a band edge is made of d levels whose shell isn't full, DD-RSH-CAM's gap can be far too wide: by 1 to 3 eV in the monoxides from MnO to NiO (Liu et al., 2020, J. Phys.: Condens. Matter 32, 015502). In our tests it is 0.7 eV too wide in TiO₂, whose shell is empty, and in LiCoO₂, whose cobalt has no moment, it is 6.5 eV where HSE06 gives 4.2.", "As the Fermi level rises through the gap, the defect's charge goes from +1 to −1. (+1/−1) lies 5.87 eV above the valence-band top and 2.07 eV below the conduction-band bottom. It takes more than one electron at once (negative U), and there the charge 0 lies 0.72 eV higher.", "Counting from the valence-band top, the study from r²SCAN's energies, in HSE06's gap of 6.2 eV, has (+1/−1) at 4.65 eV. That puts (+1/−1) 1.56 eV below HSE06's conduction-band bottom.", "At a charge of +1, it has 1 O at 0.98 Å. At a charge of −1, it has 1 Ta at 1.74 Å, 3 Li at 1.87 to 1.92 Å and 2 O at 1.97 to 2.09 Å."]}, "run_times": {"this_property": ["Our DFT code, r²SCAN DFPT permittivity and Born charges with their ground state (32 atoms, 32 k-points, further k-points of its own for the field's response): 11 s on 16 vCPUs (AMD EPYC).", "Our DFT code, RPA@r²SCAN dielectric matrix at one q-point with its ground state (32 atoms, 2 k-points, 1,241 empty bands, 150 eV screening cutoff): 23 s on 16 vCPUs (AMD EPYC).", "Our DFT code, DD-RSH-CAM single point (32 atoms, 18 k-points): 42 s on 16 vCPUs (AMD EPYC).", "Our DFT code, DD-RSH-CAM's screened stand-in single point with band energies (32 atoms, 18 k-points, bands at 3 k-points): 95 s on 16 vCPUs (AMD EPYC).", "Our DFT code, r²SCAN single point (32 atoms, 32 k-points): 11 s on 4 vCPUs (AMD EPYC).", "Our DFT code, HSE06 single point with band energies (32 atoms, 18 k-points, bands at 3 k-points): 64 s on 16 vCPUs (AMD EPYC).", "Our DFT code, r²SCAN single point with band energies (32 atoms, 72 k-points, bands at 4 k-points): 7 s on 16 vCPUs (AMD EPYC).", "Our DFT code, r²SCAN DFPT Γ-point phonons, permittivity and Born charges with their ground state (32 atoms, 32 k-points, further k-points of its own for the field's response): 52 s on 16 vCPUs (AMD EPYC).", "pydefect, finite-size charge corrections, 13 runs: 2 to 4 s each on 4 vCPUs, summing to 39 s.", "Its runs, timed or not, include those on the perfect crystal, and the semilocal search for the defect's structures."]}}